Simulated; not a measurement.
{"step": "O3* → O2* + O*", "face": "Ru(10-15)", "about": "Part of a network of reactions for the thermal atomic layer deposition of Ru on itself. The slab was cut from the crystal at rev-vdW-DF2's lattice (a = 2.711, c = 4.276 Å), and is 7.2 Å thick, with its lowest 50% of atoms held. It has narrow (0001) terraces, between steps of both close-packed sorts. In rev-vdW-DF2's tests of this slab with Cl, CO and an adatom, a finer k-mesh than the energies' moved an energy of adsorption by up to 0.01 eV (0.6%), a wider cell (where the site was the same) by 0.01 eV (0.6%), and more held layers by 0.13 eV (7.0%), where the percentages are of those energies' mean size.", "method": "Plane-wave PAW DFT in our DFT code. rev-vdW-DF2 made the structures and vibrations, from starts that learned potentials proposed, and r²SCAN+rVV10, optB88-vdW and RPBE are single points on those structures. optB88-vdW is close kin to rev-vdW-DF2, so their agreement shows little, and RPBE has no dispersion, so it binds large fragments too weakly. A star marks what is adsorbed. Each fragment is alone in its cell on a clean face, where a film that grows is crowded and rough. Energies are electronic, with no zero-point energy unless they say so. The slab is Ru80, with its lowest 40 atoms held, in a cell of 1.35 nm² by 22.5 Å, with a dipole correction. Its k-mesh is 2×2 shifted for structures and 3×3 for energies, which are extrapolated from a Gaussian smearing of 0.2 eV. Each energy had a search for lower electronic states. rev-vdW-DF2's also tested for a magnet, and the other methods have spin only where it found one. Wavenumbers are with the slab held still, so by the reduced mass the stretch of a bond to one of its atoms is too low, by up to about half where that atom is much the lighter. Reactants and products are each at their lowest found, and apart, from runs that aren't among those timed here. For a metal complex that any cycle doses, a whole silane, H2, O2, O3 and N2O, that is only among the forms in which it lands from the gas. Free molecules and solids were relaxed in rev-vdW-DF2 too, in cells and meshes of their own, and each method has one cutoff for them and the slab. Atoms count as bonded within 1.22 times the sum of their covalent radii plus 0.1 Å, and hollows of different stacking aren't told apart.", "search": "The learned potential PET-MAD began 36 scans and 80 guesses with the bonds half made, and refined the lowest, which it also tried at 24 other places. Another learned potential climbed from 32 copies of the lowest tops. DFT tried 1 of the lowest paths, and a lower one may exist. Moves between sites and conformers are taken to be faster than the step. One calculator jumped between all these structures, which is the likely cause of any warning on its trajectory's energy.", "known_errors": ["Against 15 barriers of small molecules on Ru, Rh, Ir and NiAl, derived from measurements (three are those of functionals that match molecular beams, one of them RPBE), the mean absolute error was 0.41 eV (46% of the mean size) in rev-vdW-DF2, 0.50 (55%) in r²SCAN+rVV10, 0.35 (39%) in optB88-vdW and 0.16 (18%) in RPBE. On average rev-vdW-DF2 put the 7 from the gas 0.56 eV (77%) too low, the 5 splittings on the surface 0.29 eV (31%) too low and the 3 recombinations 0.28 eV (22%) too high. In rev-vdW-DF2, 29 differences between them of over 0.2 eV (0.87 on average) were 58% off, and 86% had the right sign. So rev-vdW-DF2 missed our pass mark (0.2 eV and 25%, with differences under 50% off and 85% right in sign). RPBE met it. Trends between faces are barely tested. No measured case had a halogen, a precursor or a large ligand, or was on Mo or a silicide.", "A random 162 steps were searched again on PET-MAD alone, about three times as hard and from another seed. In rev-vdW-DF2 its top was over 0.1 eV lower (about 14% of a typical barrier) in 24, and that much higher in 11. Only 10 of the lower ones were converged saddles that lead to the products, and those were at most 0.5 eV lower.", "As a test of the program alone, VASP made r²SCAN+rVV10 single points on the same structures for 1099 steps of smaller fragments without spin. Its barriers differed from our DFT code's by a mean 0.004 eV (0.6% of their mean size), and by at most 0.03."], "outcome": "On the lowest proposed path DFT found no saddle, and its start relaxed straight to the products. The top is no stationary point: DFT relaxed it with its reacting coordinates held where PET-MAD's path was highest, and with springs on any other bond within the adsorbate that was about to part.", "top_above_the_reactants_eV": {"rev-vdW-DF2": 0.19, "r²SCAN+rVV10": 0.19, "optB88-vdW": 0.18, "RPBE": 0.33, "range": "0.15 eV, 67% of their mean size (0.01 eV without RPBE)"}, "top_above_the_free_molecule_eV": {"rev-vdW-DF2": -3.82, "r²SCAN+rVV10": -4.18, "optB88-vdW": -3.9, "RPBE": -3.0, "range": "1.18 eV, 32% of their mean size (0.36 eV without RPBE)", "signs": "agree"}, "reaction_energy_eV": {"rev-vdW-DF2": -3.34, "r²SCAN+rVV10": -3.54, "optB88-vdW": -3.36, "RPBE": -3.2, "range": "0.34 eV, 10% of their mean size (0.20 eV without RPBE)", "signs": "agree"}, "rates": {"about": "By transition-state theory, at kT/h over the highest in free energy of the top and the two sides, with no tunnelling, diffusion or count of equivalent paths. Where two fragments meet, a constant is per site, and is to be multiplied by both coverages. The adsorbate's atoms vibrate harmonically on a rigid slab, with imaginary modes and those under 50 cm⁻¹ raised to that, which understates the entropy of what is loosely bound.", "°C": [200, 300, 400], "forward": {"rev-vdW-DF2_zero_point_change_to_the_top_eV": 0.0, "rev-vdW-DF2_prefactor_over_the_top_at_300_°C_per_s": "1.3e+12", "log10_rate_constant_per_s": {"rev-vdW-DF2": [10.1, 10.5, 10.7], "r²SCAN+rVV10": [10.0, 10.4, 10.7], "optB88-vdW": [10.1, 10.5, 10.7], "RPBE": [8.5, 9.2, 9.6], "range": [1.6, 1.3, 1.1], "range_without_RPBE": [0.1, 0.1, 0.0]}}, "backward": {"rev-vdW-DF2_zero_point_change_to_the_top_eV": -0.01, "rev-vdW-DF2_prefactor_over_the_top_at_300_°C_per_s": "8.7e+12", "log10_rate_constant_per_s": {"rev-vdW-DF2": [-24.5, -17.9, -13.3], "r²SCAN+rVV10": [-26.7, -19.7, -14.9], "optB88-vdW": [-24.7, -18.1, -13.5], "RPBE": [-24.6, -18.0, -13.4], "range": [2.2, 1.8, 1.6], "range_without_RPBE": [2.2, 1.8, 1.6]}}, "from_the_gas": {"about": "Of an ideal gas that is trapped at every collision, and then either leaves or takes this step, on 15 sites a nm².", "collisions_per_site_and_s_at_10_Pa": [12000.0, 11000.0, 9800.0], "log10_chance_per_collision": {"rev-vdW-DF2": [0.0, 0.0, 0.0], "r²SCAN+rVV10": [0.0, 0.0, 0.0], "optB88-vdW": [0.0, 0.0, 0.0], "RPBE": [0.0, 0.0, 0.0], "range": [0.0, 0.0, 0.0], "range_without_RPBE": [0.0, 0.0, 0.0]}}}, "in_rev-vdW-DF2": {"apart": {"O3*": "O to 1 Ru (×2)", "O*": "O to 2 Ru", "O2*": "O to 1 Ru (×2)"}, "along_the_path": {"top": {"eV_against_the_top_on_the_structures_mesh": 0.0, "parting_O1–O2_Å": 1.56, "bonded": "O to 1 Ru; O to 2 Ru"}, "after": {"eV_against_the_top_on_the_structures_mesh": -4.55, "parting_O1–O2_Å": 3.06, "bonded": "O to 1 Ru (×2); O to 3 Ru"}}, "at_the_top": {"bonds_to_the_slab_Å": {"O1–Ru(s)": [1.86], "O3–Ru(s)": [2.11, 2.21]}, "own_bonds_Å": {"O1–O2": 1.56, "O2–O3": 1.38}, "bader_charge_e": -0.97, "bader_charges_e": {"O1": -0.48, "O2": -0.03, "O3": -0.47}, "work_function_eV": {"clean": 4.87, "with_it": 5.27}, "d_band_centre_of_the_bonded_atoms_when_clean_eV": -1.42, "largest_move_of_a_slab_atom_Å": 0.08, "wavenumbers_cm-1": "342i 77 146 155 303 367 480 572 804", "structure_Å": "O1 0.00 0.00 1.85; O2 0.98 -1.10 2.37; O3 1.41 -1.88 1.31; Ru(s) -0.39 0.03 0.03; Ru(s) 1.89 -1.13 -0.71; Ru(s) -0.01 -2.71 0.01"}}, "notes": ["Past the top further bonds part, to give 3 O*, so the path doesn't end at the equation's products, and any backward rate follows only from detailed balance."], "doubts": ["Some of these results are doubtful; see the notes after them."], "notes_on_the_results": {"doubts": ["On PET-MAD the molecule broke as it landed in 47 of 48 tries, so it probably also has a faster way to split than this one."]}, "run_times": ["a search for a fragment's poses with the learned potential PET-MAD (83 atoms): 465 s on 16 vCPUs (AMD EPYC).", "a search for a step's saddles with the learned potential PET-MAD (83 atoms): 2,034 s on 16 vCPUs (AMD EPYC).", "rev-vdW-DF2 search for a saddle and its ends in our DFT code, with the learned potential PET-MAD choosing the steps, 2 runs (83 atoms): 1,561 to 2,264 s each on 16 vCPUs (AMD EPYC).", "rev-vdW-DF2 relaxation of a slab in our DFT code (80 atoms): 45 s on 16 vCPUs (AMD EPYC).", "rev-vdW-DF2 single point on a slab in our DFT code, with a search for lower electronic states, 3 runs (80 to 83 atoms): 29 to 407 s each on 16 vCPUs (AMD EPYC).", "r²SCAN+rVV10 single point on a slab in our DFT code, with a search for lower electronic states, 2 runs (80 to 83 atoms): 156 to 160 s each on 16 vCPUs (AMD EPYC).", "optB88-vdW single point on a slab in our DFT code, with a search for lower electronic states, 2 runs (80 to 83 atoms): 46 to 54 s each on 16 vCPUs (AMD EPYC).", "RPBE single point on a slab in our DFT code, with a search for lower electronic states, 2 runs (80 to 83 atoms): 37 to 38 s each on 16 vCPUs (AMD EPYC).", "searches for saddles and their ends with a learned potential, and not DFT (83 atoms): 21 s on one shared H100.", "rev-vdW-DF2 force constants of an adsorbate by finite differences in our DFT code (83 atoms): 304 s on 16 vCPUs (AMD EPYC)."]}